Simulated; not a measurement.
{"formula": "La2MgNi3Ge4", "space_group": "P-4m2", "property": "plasma frequency and Fermi velocity", "method": {"name": "r²SCAN", "program": "The DFT code and BoltzTraP2 26.3.1", "known_error": "In our tests on 28 metals, its plasma frequencies missed the measured ones by 13% in the median and were mostly too high, most of all in the magnets Fe and FeSn, at 1.7 and 2.6 times the measured."}, "notes": ["BoltzTraP2 interpolated the bands from 288 irreducible k-points. The sums over the Fermi surface are at 300 K, without spin–orbit coupling. The plasma frequency is Drude's, unscreened. All electrons are taken to have one mean free path λ, which isn't calculated. Correlations that make electrons heavier are left out."], "structure": {"cell": {"a": 4.219, "c": 10.216}, "sites": [["La", "2g", 0, 0.5, 0.2631], ["Mg", "1a", 0, 0, 0], ["Ni", "1b", 0.5, 0.5, 0], ["Ni", "2g", 0, 0.5, 0.6139], ["Ge", "1c", 0.5, 0.5, 0.5], ["Ge", "1d", 0, 0, 0.5], ["Ge", "2g", 0, 0.5, 0.8509]], "relaxed_in": "r²SCAN", "starting_structure": "a calculated one from the Alexandria database"}, "values": {"plasma_frequency_eV": 4.15, "rms_fermi_velocity_1e5_m_per_s": 5.16, "resistivity_times_mean_free_path_1e-16_ohm_m2": 15.1, "lowest_plasma_frequency_eV": 2.71, "highest_plasma_frequency_eV": 4.71, "resistivity_times_mean_free_path_along_best_axis_1e-16_ohm_m2": 11.8, "resistivity_times_mean_free_path_along_worst_axis_1e-16_ohm_m2": 34.4}, "ground_state": {"method": "r²SCAN", "program": "dft", "energy_above_hull_meV_per_atom": 33, "magnetic_order": "none"}, "notes_on_the_results": {"notes": ["The plasma frequency is 4.71 eV in the ab plane and 2.71 along c, with a root mean square of 4.15. On their own k-mesh, these sums have 0.45 states per eV and atom at the Fermi level.", "The resistivity times λ is 11.8 × 10⁻¹⁶ Ω m² in the ab plane and 34.4 along c, with a harmonic mean of 15.1."]}, "run_times": {"this_property": ["r²SCAN single point with band energies (10 atoms, 256 k-points, bands at 50 k-points): 25 s on 4 vCPUs (AMD EPYC).", "r²SCAN single point with band energies, 4 runs (10 atoms, 256 k-points): from 11 s (bands at 126 k-points) to 28 s (bands at 320 k-points) on 16 vCPUs (AMD EPYC), summing to 83 s.", "BoltzTraP2, band interpolation and Boltzmann transport, 3 runs (10 atoms): from 4 s (5 bands, 50 irreducible k-points) to 5 s (6 bands, 288 irreducible k-points) on 4 vCPUs (AMD EPYC), summing to 14 s.", "Together these used 25 vCPU-minutes."]}}